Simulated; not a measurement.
{"formula": "Ba6Ge2O", "space_group": "P2_1/c", "property": "band gap under pressure", "method": {"name": "r²SCAN, from cells of slightly less and more volume with the shape and atoms relaxed, at 0 K", "program": "dft", "known_error": "In our tests of r²SCAN on nine mostly stiff crystals without moments, the gap's dE/d ln V was on average 1.0 eV from the measured one and its dE/dP 7 meV per GPa, though a soft crystal's error per GPa can be many times that."}, "caution": "The crystal's structure or ground state is in some doubt; see the notes after the results.", "structure": {"cell": {"a": 7.612, "b": 8.134, "c": 13.375, "beta": 124.53}, "sites": [["Ba", "4e", 0.1277, 0.2018, 0.4436], ["Ba", "4e", 0.2391, 0.6804, 0.4469], ["Ba", "4e", 0.3415, 0.0317, 0.2383], ["Ge", "4e", 0.2251, 0.0712, 0.7495], ["O", "2a", 0, 0, 0]], "relaxed_in": "r²SCAN", "starting_structure": "a calculated one from the Alexandria database"}, "values": {"gap_slope_with_pressure_meV_per_GPa": -45.8, "gap_slope_with_log_volume_eV": 1.01, "least_direct_gap_slope_with_log_volume_eV": 1.01, "hydrostatic_bulk_modulus_GPa": 22.2}, "ground_state": {"method": "r²SCAN", "program": "dft", "energy_above_hull_meV_per_atom": null, "band_gap_eV": 0.19, "magnetic_order": "none"}, "notes_on_the_results": {"notes": ["With 1% less and more volume (steps of 0.01 in ln V), and the shape and atoms relaxed, the pressure changes by +0.23 and −0.22 GPa, which is a bulk modulus of 22.2 GPa. Each 1% of volume changes a by 0.20%, b by 0.46% and c by 0.29%, and the angles too.", "The r²SCAN gap changes by −10 meV when squeezed and by +11 meV when stretched, so dE/d ln V is 1.01 eV and dE/dP is −45.8 meV per GPa.", "The gap stays direct, so the least direct gap has nearly the same slope.", "The remaining notes are on the crystal's structure and ground state.", "In r²SCAN, a gap as narrow as this crystal's is often half the real one, or less."]}, "run_times": {"this_property": ["r²SCAN relaxation in a fixed cell, 7 runs (18 atoms, 60 k-points): from 16 s (1 step) to 39 s (5 steps) on 16 vCPUs (AMD EPYC), summing to 3.0 min.", "r²SCAN single point with band energies, 2 runs (18 atoms, 36 k-points, bands at 95 k-points): 35 to 37 s each on 16 vCPUs (AMD EPYC).", "Together these used 66 vCPU-minutes."]}}